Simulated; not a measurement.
{"material": "amorphous SiO₂/largely crystalline HfO₂ with an oxide layer of 50% Dy and 50% Lu", "family": "dipole layers between amorphous silica and largely crystalline hafnia", "design": {"dopant": "Lu", "codopant": "Dy", "share": 50}, "added_cations_1e14_per_cm2": {"Dy": 3.63, "Lu": 3.63}, "method": "Learned potentials made this structure. NEP89 quenched the two films, and PET-MAD relaxed them, and then, with every mass set to 25 u, melted the middle of the stack at 5000 K, held it at 3200 K for 4.5 ps, cooled it to 1400 K in 9 ps and then to 100 K, and relaxed it. r²SCAN in our DFT code at 500 eV (PAW, Γ point, dipole correction) then relaxed it for up to 12 steps, towards 0.12 eV/Å. Atoms tagged 0 stayed where the potentials put them, and those tagged 2 moved as one body. The undoped stacks' and crystalline oxides' values were calculated beforehand in our DFT code, with the same PAW files. A threshold shift is the vacuum step of a blank, which is the same stack with a layer of HfO₂, less this stack's. The learned potential is poor for open 4f shells, so it melted Y in place of Dy, and only the DFT relaxation tells the two apart. There Dy is trivalent, with its 4f electrons held in the core, so their levels are left out of the gap.", "check_against_measurements": "This method missed its check: for six elements, differences between mean shifts were 0.32 V off, where 0.25 was allowed and predicting no change gives 0.44. That supports a large change's direction, and not its size. The other quantities are unchecked. Measured with Dy alone, in other stacks: about −0.25 V from a 1 nm cap, of which an unknown share reached the interface (Van Elshocht et al., Journal of Vacuum Science and Technology B 27, 209, 2009). No measured shift was compared for Lu.", "limits": "There is no silicon channel, gate metal or fixed charge, and the layer was put at the interface by hand. The potentials have no explicit long-range electrostatics. PET-MAD's energies favour large dipoles more than r²SCAN's do, so it probably exaggerates differences between layers. The slab's free faces can set its gap. The melt's height is fixed by an assumed volume for each oxide, which the added thickness mostly repeats.", "note": "This is one small glass. Its step scatters from glass to glass by 0.6 to 1.2 V, depending on the layer, so only the mean of many is a prediction. A state's shares are as our DFT code divides it among the atoms, and another division would give other shares.", "caution": "Some of these results are doubtful; see the notes after them.", "zero_of_the_shifts": "The blank only adds HfO₂ to HfO₂, which should shift nothing, yet its vacuum step lies 0.26 ± 0.05 V from that of the stack with no layer, for an unknown cause. So the zero of these shifts is unsure by about that much, and those from the blank were mostly more negative than the measured ones.", "threshold_shift_of_all_cells_V": {"mean": -0.386, "standard_error": 0.072, "cells": 128, "mean_from_the_stack_with_no_layer": -0.121}, "r2SCAN": {"vacuum_step_hafnia_less_silica_eV": -1.258, "slab_gap_eV": 4.044, "highest_filled_state_shares": {"Si": 0.01, "O": 0.9, "Hf": 0.01, "Dy": 0.01, "Lu": 0.07}, "lowest_empty_state_shares": {"Si": 0.0, "O": 0.39, "Hf": 0.61, "Dy": 0.0, "Lu": 0.0}, "threshold_shift_V": -0.138, "largest_force_left_eV_per_angstrom": 0.038, "dopants": {"Dy": {"effective_coordination_number": 5.02, "oxygen_bond_angstrom": 2.23, "share_of_its_oxygens_on_Si": 0.44, "share_of_its_oxygens_on_Hf": 0.62}, "Lu": {"effective_coordination_number": 5.29, "oxygen_bond_angstrom": 2.223, "share_of_its_oxygens_on_Si": 0.53, "share_of_its_oxygens_on_Hf": 0.59}}, "Si_O_Si_bridges": 39, "oxygens_on_one_Si": 17, "O_O_bonds": 0}, "structure_from_the_learned_potentials": {"cell_angstrom": [10.5, 10.5, 29.0], "elements": "Si O O Si O O O O O O O O O O Si O O O O Si O Si O Si O O O Si O O Si O Si Si O O O O O Si O O Si Si Si Si Si O O O O O O Si Si O O O Si Si Si Si O O O O O O Si Si O O O O Hf O O Hf Hf O O Hf O O O O O Hf Hf O O Hf Hf O O Hf O O O O O Hf O O O Hf Hf Hf O O Hf O O O Hf O O O O O O O O Hf O Hf Hf Hf Hf O O O O O O O O Hf Hf Hf Hf O O O O O O O Dy Lu Lu Dy Dy Lu O O Dy O Lu O O O O O", "tags": "10011111001101001000000010101101100110010001010000011001001111001111100122122122222111111222112121112121222112121222112211221121211122121222111111111111111111111111", "positions_angstrom": [[5.96, 5.248, 9.804], [6.033, 1.217, 6.316], [3.886, 8.082, 8.632], [3.692, 4.452, 11.934], [8.968, 0.782, 13.57], [0.447, 6.352, 11.976], [6.985, 0.056, 11.942], [4.867, 5.105, 10.969], [4.447, 2.524, 8.043], [1.002, 2.716, 5.28], [0.471, 3.507, 11.783], [8.117, 2.386, 11.641], [8.086, 0.843, 8.002], [1.417, 7.796, 9.742], [3.244, 1.565, 8.573], [6.092, 9.52, 7.848], [2.443, 5.139, 11.183], [9.304, 9.105, 8.051], [6.905, 5.936, 6.045], [1.547, 9.244, 5.883], [5.449, 5.414, 8.295], [9.769, 4.477, 8.512], [0.288, 3.91, 7.412], [2.596, 6.413, 6.006], [4.52, 0.223, 12.844], [10.462, 9.365, 5.604], [10.142, 0.482, 9.962], [6.982, 0.121, 7.019], [9.364, 7.672, 10.571], [4.351, 4.816, 13.384], [2.14, 1.703, 5.894], [8.648, 4.988, 11.231], [8.26, 6.598, 11.147], [4.805, 9.402, 8.82], [7.857, 9.764, 5.95], [9.093, 3.24, 9.288], [3.281, 2.896, 12.227], [8.753, 5.523, 7.822], [1.642, 5.239, 5.408], [1.251, 9.292, 13.568], [5.622, 3.816, 6.144], [9.032, 7.354, 5.987], [8.516, 5.862, 6.258], [10.151, 10.128, 18.662], [4.952, 2.414, 6.492], [7.692, 1.282, 12.771], [9.152, 8.893, 6.416], [4.192, 6.049, 5.987], [2.104, 0.169, 5.342], [2.278, 7.878, 5.301], [9.487, 4.816, 5.397], [2.626, 1.75, 10.011], [1.022, 8.95, 11.965], [5.515, 5.344, 6.659], [2.284, 7.912, 8.384], [5.216, 9.534, 10.367], [2.138, 6.531, 7.561], [2.01, 1.713, 7.53], [9.25, 0.041, 8.806], [0.45, 7.74, 11.037], [0.836, 4.922, 11.143], [8.171, 3.554, 10.586], [3.814, 0.082, 8.41], [1.738, 9.137, 7.487], [0.252, 5.179, 9.63], [10.357, 8.764, 14.243], [6.898, 6.542, 10.229], [2.469, 8.426, 14.3], [5.522, 9.826, 11.936], [0.465, 4.179, 5.822], [3.65, 2.209, 5.545], [5.521, 8.405, 12.765], [7.206, 10.125, 23.654], [1.958, 3.114, 23.671], [7.36, 8.204, 19.566], [1.958, 10.119, 23.659], [4.401, 6.611, 23.72], [2.371, 8.046, 19.675], [5.83, 3.114, 22.18], [9.645, 3.118, 23.717], [7.205, 3.122, 23.648], [0.585, 10.12, 22.188], [9.647, 6.621, 23.711], [5.886, 5.134, 17.727], [6.296, 8.376, 17.885], [3.337, 5.769, 16.42], [5.497, 3.304, 15.828], [6.645, 1.627, 15.886], [4.003, 4.026, 16.952], [1.958, 6.621, 23.67], [4.402, 3.109, 23.715], [0.587, 3.12, 22.196], [1.722, 4.942, 19.561], [8.178, 6.35, 18.574], [9.971, 4.869, 21.902], [2.416, 7.434, 16.122], [1.994, 8.367, 21.708], [1.577, 0.383, 13.735], [6.423, 10.081, 19.95], [9.118, 0.863, 18.996], [7.242, 8.368, 21.703], [6.853, 4.851, 19.457], [9.969, 8.37, 21.896], [3.202, 6.32, 19.504], [1.997, 4.872, 21.715], [8.5, 8.369, 23.285], [3.25, 1.362, 23.293], [7.249, 1.557, 19.555], [0.647, 6.698, 20.07], [7.244, 4.877, 21.699], [2.188, 1.673, 19.421], [4.401, 10.112, 23.718], [6.167, 6.671, 20.147], [9.647, 10.119, 23.711], [8.497, 1.369, 23.282], [7.241, 1.37, 21.696], [6.244, 1.13, 17.88], [0.27, 4.993, 18.077], [9.97, 1.372, 21.898], [4.714, 1.362, 21.896], [9.319, 8.712, 18.975], [8.207, 3.374, 19.08], [4.719, 4.865, 21.905], [3.25, 8.361, 23.293], [3.07, 3.563, 18.771], [4.906, 9.972, 18.092], [8.497, 4.869, 23.285], [6.838, 6.675, 16.646], [5.832, 10.115, 22.185], [0.82, 3.115, 20.086], [6.594, 2.013, 13.772], [3.814, 9.355, 19.566], [1.994, 1.374, 21.708], [4.718, 8.363, 21.902], [1.456, 7.912, 17.877], [7.207, 6.62, 23.664], [7.554, 5.703, 15.039], [0.588, 6.62, 22.193], [5.836, 6.615, 22.19], [3.253, 4.862, 23.298], [10.117, 6.925, 17.785], [0.579, 6.573, 15.91], [3.548, 1.011, 18.123], [1.139, 1.767, 17.787], [4.512, 0.833, 15.514], [0.919, 10.221, 19.768], [2.875, 2.892, 15.714], [8.725, 7.64, 16.348], [5.968, 6.353, 13.512], [1.477, 1.678, 11.692], [4.893, 9.4, 14.684], [9.455, 6.71, 14.411], [9.064, 10.156, 15.41], [2.449, 0.866, 16.248], [5.48, 7.366, 15.356], [5.929, 3.093, 20.083], [9.837, 2.906, 17.782], [6.739, 3.842, 9.899], [4.397, 2.429, 14.016], [6.862, 10.139, 15.434], [7.989, 6.971, 12.685], [3.632, 9.132, 16.655], [0.041, 10.079, 17.092], [8.581, 1.872, 16.282]]}, "structure_after_r2SCAN": {"cell_angstrom": [10.5, 10.5, 29.0], "elements": "Si O O Si O O O O O O O O O O Si O O O O Si O Si O Si O O O Si O O Si O Si Si O O O O O Si O O Si Si Si Si Si O O O O O O Si Si O O O Si Si Si Si O O O O O O Si Si O O O O Hf O O Hf Hf O O Hf O O O O O Hf Hf O O Hf Hf O O Hf O O O O O Hf O O O Hf Hf Hf O O Hf O O O Hf O O O O O O O O Hf O Hf Hf Hf Hf O O O O O O O O Hf Hf Hf Hf O O O O O O O Dy Lu Lu Dy Dy Lu O O Dy O Lu O O O O O", "tags": "10011111001101001000000010101101100110010001010000011001001111001111100122122122222111111222112121112121222112121222112211221121211122121222111111111111111111111111", "positions_angstrom": [[5.917, 5.275, 9.807], [6.033, 1.217, 6.316], [3.886, 8.082, 8.632], [3.596, 4.532, 11.893], [8.868, 0.829, 13.541], [0.357, 6.433, 11.948], [6.91, 0.153, 11.886], [4.798, 5.18, 10.953], [4.447, 2.524, 8.043], [1.002, 2.716, 5.28], [0.409, 3.577, 11.727], [8.119, 2.46, 11.65], [8.086, 0.843, 8.002], [1.399, 7.822, 9.733], [3.244, 1.565, 8.573], [6.092, 9.52, 7.848], [2.368, 5.264, 11.164], [9.304, 9.105, 8.051], [6.905, 5.936, 6.045], [1.547, 9.244, 5.883], [5.449, 5.414, 8.295], [9.769, 4.477, 8.512], [0.288, 3.91, 7.412], [2.596, 6.413, 6.006], [4.412, 0.316, 12.749], [10.462, 9.365, 5.604], [10.136, 0.51, 9.954], [6.982, 0.121, 7.019], [9.306, 7.727, 10.49], [4.23, 4.873, 13.349], [2.14, 1.703, 5.894], [8.613, 5.067, 11.195], [8.195, 6.666, 11.081], [4.805, 9.402, 8.82], [7.857, 9.764, 5.95], [9.058, 3.266, 9.29], [3.159, 2.983, 12.137], [8.753, 5.523, 7.822], [1.642, 5.239, 5.408], [1.086, 9.354, 13.499], [5.622, 3.816, 6.144], [9.032, 7.354, 5.987], [8.516, 5.862, 6.258], [9.889, 10.242, 18.536], [4.952, 2.414, 6.492], [7.61, 1.358, 12.738], [9.152, 8.893, 6.416], [4.192, 6.049, 5.987], [2.104, 0.169, 5.342], [2.278, 7.878, 5.301], [9.487, 4.816, 5.397], [2.595, 1.751, 9.993], [0.893, 9.054, 11.889], [5.515, 5.344, 6.659], [2.284, 7.912, 8.384], [5.21, 9.552, 10.348], [2.138, 6.531, 7.561], [2.01, 1.713, 7.53], [9.245, 0.042, 8.806], [0.379, 7.803, 10.983], [0.77, 5.007, 11.126], [8.144, 3.614, 10.587], [3.814, 0.082, 8.41], [1.738, 9.137, 7.487], [0.225, 5.231, 9.603], [10.19, 8.83, 14.151], [6.841, 6.586, 10.17], [2.302, 8.466, 14.183], [5.459, 9.913, 11.9], [0.465, 4.179, 5.822], [3.65, 2.209, 5.545], [5.43, 8.502, 12.727], [6.922, 10.245, 23.484], [1.674, 3.234, 23.501], [7.091, 8.322, 19.41], [1.674, 10.238, 23.489], [4.118, 6.73, 23.55], [2.103, 8.18, 19.523], [5.547, 3.234, 22.01], [9.362, 3.237, 23.547], [6.922, 3.241, 23.477], [0.302, 10.239, 22.017], [9.363, 6.741, 23.541], [5.627, 5.243, 17.574], [6.05, 8.498, 17.728], [3.085, 5.82, 16.337], [5.316, 3.36, 15.728], [6.449, 1.678, 15.791], [3.793, 4.082, 16.814], [1.674, 6.741, 23.5], [4.118, 3.228, 23.545], [0.304, 3.24, 22.026], [1.469, 5.059, 19.393], [7.916, 6.468, 18.418], [9.687, 4.988, 21.732], [2.211, 7.499, 16.011], [1.71, 8.486, 21.538], [1.438, 0.434, 13.725], [6.141, 10.19, 19.804], [8.872, 0.986, 18.871], [6.959, 8.488, 21.532], [6.594, 4.967, 19.299], [9.685, 8.49, 21.726], [2.934, 6.458, 19.386], [1.713, 4.991, 21.544], [8.217, 8.489, 23.114], [2.966, 1.481, 23.123], [6.994, 1.682, 19.407], [0.366, 6.814, 19.892], [6.96, 4.996, 21.528], [1.944, 1.796, 19.259], [4.117, 10.231, 23.548], [5.9, 6.789, 19.979], [9.363, 10.239, 23.54], [8.213, 1.489, 23.112], [6.957, 1.489, 21.526], [5.998, 1.224, 17.757], [0.007, 5.096, 17.926], [9.686, 1.492, 21.728], [4.43, 1.482, 21.726], [9.049, 8.835, 18.828], [7.948, 3.484, 18.948], [4.436, 4.985, 21.735], [2.966, 8.48, 23.123], [2.818, 3.68, 18.627], [4.642, 10.088, 17.964], [8.214, 4.988, 23.115], [6.604, 6.78, 16.521], [5.548, 10.234, 22.015], [0.55, 3.234, 19.915], [6.478, 2.091, 13.689], [3.526, 9.51, 19.439], [1.71, 1.493, 21.538], [4.434, 8.482, 21.732], [1.211, 8.029, 17.724], [6.924, 6.74, 23.494], [7.353, 5.807, 14.933], [0.304, 6.739, 22.023], [5.553, 6.735, 22.02], [2.969, 4.982, 23.128], [9.883, 7.035, 17.656], [0.369, 6.654, 15.805], [3.31, 1.147, 17.971], [0.905, 1.877, 17.63], [4.313, 0.889, 15.43], [0.644, 10.326, 19.64], [2.686, 2.974, 15.544], [8.505, 7.771, 16.199], [5.827, 6.431, 13.397], [1.364, 1.709, 11.616], [4.677, 9.452, 14.598], [9.274, 6.787, 14.323], [8.85, 10.168, 15.347], [2.196, 0.982, 16.076], [5.226, 7.399, 15.235], [5.654, 3.213, 19.91], [9.598, 3.006, 17.667], [6.686, 3.869, 9.953], [4.268, 2.477, 13.904], [6.655, 10.191, 15.318], [7.868, 7.072, 12.591], [3.409, 9.184, 16.556], [-0.174, 10.185, 16.985], [8.368, 1.917, 16.197]]}, "notes_on_the_results": {"known_limit": "Where our DFT code holds a lanthanide's 4f shell in the core, it uses pslibrary's PAW files with an added f projector. That projector was set by agreement with VASP, so a repeat in VASP isn't wholly independent. "}, "run_times": ["melt and quench of 2 cells with the learned potential PET-MAD, 64 runs (164 atoms): 3,044 to 5,144 s each on 4 vCPUs (AMD EPYC).", "r²SCAN relaxation in our DFT code, 128 runs (164 atoms): 127 to 1,263 s each on 16 vCPUs (AMD EPYC, Intel Xeon).", "HSE06 single point in our DFT code, 4 runs (164 atoms): 567 to 900 s each on 16 vCPUs (AMD EPYC)."]}